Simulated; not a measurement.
{"formula": "Co2PdSn4", "space_group": "R-3m", "property": "relaxed structure and formation energy", "method": {"name": "r²SCAN", "program": "dft", "known_error": "On magnetic metals in our tests, it missed measured formation enthalpies by 0.08 eV per atom and volumes by 2% on average. Its competing phases and elements may have used any of our builds. Put on one zero, their energies agreed within 0.13 meV per atom in nine of ten, but about one magnetic run in fifty ended in another state."}, "notes": ["A learned potential took the relaxation's first steps, and DFT finished it. No distortion of lower symmetry was looked for, except any that an order of spins or orbitals brings, so the crystal may be unstable against one.", "The values with spin–orbit coupling rest on a further run, with no atom moved and the spins started along c. All the others leave it out.", "The hull is built from a list of measured and predicted phases of these elements, in the same method. Most of those were relaxed by a learned potential and then loosely by DFT, which in a few left the potential's cell as it was.", "In our tests the cohesive energies of 22 transition metals missed by 0.4 eV per atom on average, and a compound carries its elements' errors in proportion.", "The states at the Fermi level are averaged over about 0.1 eV.", "A label such as Sn1 counts that element's sites, in the structure's order.", "Our list of phases has no other structure of this formula, so none was compared.", "r²SCAN puts the magnetic metals Cr, Fe and Co too low in energy beside many of their compounds, so one that has been made can seem unstable, most of all where that element is among its competing phases. In our tests, the formation energies of CoSb, Co₂P, Zr₂Co, HfCo₂, FeGe, FeSi and Cr₃Si lay about 0.1 to 0.2 eV per atom above measured ones, but those of Pt's alloys with Cr or Fe (CrPt₃, FePt, FePt₃ and Fe₃Pt) lay about as far below. r²SCAN puts grey tin, the reference for Sn, about 0.1 eV per atom too far below white tin, the metal (against the real difference in Mehl et al., arXiv:2010.07168). So a metal's formation energy can be about 0.1 eV too high for each Sn atom, as our fit to measured intermetallics also finds, with a wide scatter. That changes its energy above the hull only where elemental Sn is a competing phase."], "caution": "Some of these results are doubtful; see the notes after them.", "values": {"formation_energy_eV_per_atom": -0.048, "energy_above_hull_meV_per_atom": 97, "cohesive_energy_eV_per_atom": 3.85, "band_gap_eV": 0.0, "states_at_fermi_level_per_eV_per_atom": 0.53, "unenhanced_sommerfeld_coefficient_mJ_per_K2_per_mol_of_atoms": 1.25, "density_g_per_cm3": 8.82, "volume_Å3_per_atom": 18.79, "magnetic_order": "antiferromagnetic", "kind_of_order_is_decided_in_this_method": false, "net_moment_μB_per_formula_unit": 0.0, "formation_energy_with_spin_orbit_eV_per_atom": -0.045, "band_gap_with_spin_orbit_eV": 0.0, "states_at_fermi_level_with_spin_orbit_per_eV_per_atom": 0.53, "dimensions_of_bonding": 3, "is_polar": false, "nearest_neighbours_Å": {"Co–Sn": 2.56, "Co–Pd": 2.68}, "neighbours": {"Co": "7 Sn (3 at 2.56, 3 at 2.66 and 1 at 2.76 Å) and 1 Pd at 2.68 Å", "Pd": "2 Co at 2.68 Å and 6 Sn at 2.76 Å", "Sn1": "4 Co (3 at 2.56 and 1 at 2.76 Å) and 6 Sn (3 at 2.95 and 3 at 3.25 Å)", "Sn2": "3 Co at 2.66 Å, 3 Pd at 2.76 Å and 3 Sn at 3.25 Å"}, "lowest_mixture_of_other_formulas": [{"formula": "PdSn2", "space_group": "Fm-3m", "share_of_atoms": 0.429, "formation_energy_eV_per_atom": -0.338, "structure_is_by_analogy": true}, {"formula": "Co", "share_of_atoms": 0.286}, {"formula": "Sn", "share_of_atoms": 0.286}], "energy_above_that_mixture_meV_per_atom": 97}, "structure": {"cell": {"a": 4.08, "c": 27.378}, "sites": [["Co", "6c", 0, 0, 0.098], ["Pd", "3a", 0, 0, 0], ["Sn", "6c", 0, 0, 0.199], ["Sn", "6c", 0, 0, 0.3859]], "relaxed_in": "r²SCAN", "before_relaxation": {"source": "a calculated one from the Alexandria database", "space_group": "R-3m", "cell": {"a": 4.12, "c": 27.574}, "sites": [["Co", "6c", 0, 0, 0.098], ["Pd", "3a", 0, 0, 0], ["Sn", "6c", 0, 0, 0.1992], ["Sn", "6c", 0, 0, 0.3858]]}}, "notes_on_the_results": {"notes": ["The formation energy is relative to ferromagnetic fcc Co (lower in r²SCAN than its usual form), fcc Pd (ferromagnetic in r²SCAN, unlike the real metal; the moments lower that metal by about 10 meV per Pd atom) and grey Sn.", "The PdSn₂ in the mixture lies 7 meV per atom below a measured form, which is in space group I4_1/acd (COD 1536200).", "The magnetic order is undecided, since the lowest states are too close to rank with confidence. Only some starts reach its moments, and DFT often gives such a metal moments that the real one lacks, so this one's may not be real."]}, "run_times": {"relaxation_and_ground_state": ["The learned potential PET-OMat, first guess at the structure, which DFT may not use (7 atoms): 9 s on 4 vCPUs (AMD EPYC).", "r²SCAN single point, 11 runs: from 6 s (7 atoms, 100 k-points, spin-polarised) to 32 s (14 atoms, 169 k-points, spin-polarised, light settings) on 4 vCPUs (AMD EPYC), summing to 2.9 min.", "r²SCAN single point, 5 runs (14 atoms, spin-polarised): from 23 s to 36 s (both of those: 196 k-points, light settings) on 16 vCPUs, summing to 2.3 min.", "r²SCAN relaxation (7 atoms, 392 k-points, 6 steps): 9 s on 16 vCPUs (Intel Xeon).", "r²SCAN single point with band energies (14 atoms, 392 k-points, bands at 252 k-points, spin-polarised): 3.3 min on 16 vCPUs (AMD EPYC).", "r²SCAN single point with density of states (14 atoms, 72 k-points, 576-point k-mesh for the density of states, spin-polarised): 31 s on 16 vCPUs (AMD EPYC).", "r²SCAN+SOC single point with density of states (14 atoms, 72 k-points, 576-point k-mesh for the density of states): 2.1 min on 16 vCPUs (AMD EPYC).", "Together these used 2.4 vCPU-hours."]}}